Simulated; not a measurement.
{"formula": "CaFe4Si6", "space_group": "I-42m", "property": "relaxed structure and formation energy", "method": {"name": "r²SCAN", "program": "dft", "known_error": "On alloys and other crystals with few anions or none in our tests, it missed measured formation enthalpies by 0.05 eV per atom and volumes by 1.5% on average. Its competing phases and elements may have used any of our builds. Put on one zero, their energies agreed within 0.13 meV per atom in nine of ten, but about one magnetic run in fifty ended in another state."}, "notes": ["A learned potential took the relaxation's first steps, and DFT finished it. No distortion of lower symmetry was looked for, except any that an order of spins or orbitals brings, so the crystal may be unstable against one.", "The hull is built from a list of measured and predicted phases of these elements, in the same method. Most of those were relaxed by a learned potential and then loosely by DFT, which in a few left the potential's cell as it was.", "In our tests the cohesive energies of 22 transition metals missed by 0.4 eV per atom on average, and a compound carries its elements' errors in proportion.", "A label such as Si1 counts that element's sites, in the structure's order.", "The formation energy is relative to fcc Ca, ferromagnetic bcc Fe and diamond Si.", "Our list of phases has no other structure of this formula, so none was compared.", "r²SCAN puts the magnetic metals Cr, Fe and Co too low in energy beside many of their compounds, so one that has been made can seem unstable, most of all where that element is among its competing phases. In our tests, the formation energies of CoSb, Co₂P, Zr₂Co, HfCo₂, FeGe, FeSi and Cr₃Si lay about 0.1 to 0.2 eV per atom above measured ones, but those of Pt's alloys with Cr or Fe (CrPt₃, FePt, FePt₃ and Fe₃Pt) lay about as far below.", "Its gap is called direct or indirect in the zone of the magnetic cell, which is twice as large as the crystal's primitive cell and folds its bands.", "r²SCAN can choose the wrong magnetic order, or give one to a crystal that really has none."], "caution": "Some of these results are doubtful; see the notes after them.", "structure": {"cell": {"a": 6.032, "c": 8.43}, "sites": [["Ca", "2a", 0, 0, 0], ["Fe", "8i", 0.1591, 0.1591, 0.411], ["Si", "4c", 0, 0.5, 0], ["Si", "8i", 0.1849, 0.1849, 0.7035]], "relaxed_in": "r²SCAN", "before_relaxation": {"source": "a calculated one from the Alexandria database", "space_group": "I-42m", "cell": {"a": 6.039, "c": 8.463}, "sites": [["Ca", "2a", 0, 0, 0], ["Fe", "8i", 0.1596, 0.1596, 0.411], ["Si", "4c", 0, 0.5, 0], ["Si", "8i", 0.1862, 0.1862, 0.7028]]}}, "values": {"formation_energy_eV_per_atom": -0.175, "energy_above_hull_meV_per_atom": 164, "cohesive_energy_eV_per_atom": 4.61, "band_gap_eV": 0.16, "gap_is_direct": false, "least_direct_gap_eV": 0.21, "density_g_per_cm3": 4.68, "volume_Å3_per_atom": 13.94, "magnetic_order": "antiferromagnetic", "kind_of_order_is_decided_in_this_method": true, "net_moment_μB_per_formula_unit": 0.0, "dimensions_of_bonding": 3, "is_polar": false, "nearest_neighbours_Å": {"Fe–Si": 2.2, "Ca–Si": 2.96}, "neighbours": {"Ca": "12 Si (4 at 2.96, 4 at 3.02 and 4 at 3.19 Å) and 4 Fe at 3.00 Å", "Fe": "6 Si at 2.20 to 2.48 Å, 3 Fe (2 at 2.44 and 1 at 2.71 Å) and 1 Ca at 3.00 Å", "Si1": "4 Fe at 2.39 Å, 4 Si at 2.79 Å and 2 Ca at 3.02 Å", "Si2": "4 Fe (1 at 2.20, 2 at 2.29 and 1 at 2.48 Å), 7 Si (2 at 2.79, 1 at 3.15 and 4 at 3.21 Å) and 2 Ca at 2.96 and 3.19 Å"}, "lowest_mixture_of_other_formulas": [{"formula": "FeSi", "space_group": "P2_13", "share_of_atoms": 0.545, "formation_energy_eV_per_atom": -0.276, "structure_is_from": "the Materials Project"}, {"formula": "FeSi2", "space_group": "Cmce", "share_of_atoms": 0.273, "formation_energy_eV_per_atom": -0.284, "structure_is_from": "the Materials Project"}, {"formula": "CaSi", "space_group": "Cmcm", "share_of_atoms": 0.182, "formation_energy_eV_per_atom": -0.609, "structure_is_from": "the Materials Project"}], "energy_above_that_mixture_meV_per_atom": 164}, "notes_on_the_results": {"notes": ["In its magnetic order, a distortion strains the crystal by up to 0.4% and shifts atoms by up to 0.06 Å, which is averaged out in the structure that is given.", "Calculated moments can open a gap as narrow as this crystal's in one that is really a metal, as r²SCAN's do in TaSe₂, though a real gap may also be wider."]}, "run_times": {"relaxation_and_ground_state": ["The learned potential PET-OMat, first guess at the structure, which DFT may not use (11 atoms): 10 s on 4 vCPUs (AMD EPYC).", "r²SCAN single point, 7 runs (11 atoms): from 16 s (75 k-points, spin-polarised) to 62 s (7×7×7 k-mesh, spin-polarised, light settings) on 4 vCPUs (Intel Xeon), summing to 4.0 min.", "r²SCAN single point, 16 runs (spin-polarised): from 7 s (11 atoms, 7×7×7 k-mesh, light settings) to 51 s (22 atoms, 192 k-points, light settings) on 16 vCPUs, summing to 6.3 min.", "r²SCAN relaxation, 5 runs (spin-polarised): from 24 s (11 atoms, 7×7×7 k-mesh, 6 steps) to 72 s (22 atoms, 150 k-points, 7 steps) on 16 vCPUs (Intel Xeon), summing to 4.1 min.", "r²SCAN single point with band energies, 3 runs (22 atoms, 144 k-points, spin-polarised): from 15 s (bands at 23 k-points) to 73 s (bands at 108 k-points) on 16 vCPUs, summing to 2.2 min.", "Together these used 3.6 vCPU-hours."]}}